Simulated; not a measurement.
{"formula": "ScSe", "space_group": "P6_3/mmc", "property": "orbital make-up of the electronic states", "method": {"name": "r²SCAN, with Löwdin's projections of the states", "program": "our DFT code", "known_error": "In our tests on 61 crystals, our DFT code and VASP agreed within 0.05 eV on a centre and 1 point on a share nine times in ten, but another choice of orbitals often changes a share by 10 to 60% of itself, and typically moves a centre by 0.1 eV, or by 0.3 for an early metal's d and 0.7 for a metal's p."}, "notes": ["Our DFT code projects the states on free atoms' orbitals, made orthogonal by Löwdin's method, and our own script averages over energy, so counts and shares are approximate.", "A shell's centre is the mean energy of the middle 80% of its filled states, over all its element's atoms, and its marks are the means around their 10% and 90% points. Its count includes its share of the bonds, so a formally empty shell has one too.", "Energies are from the Fermi level, and states are counted down to −17 eV. A shell may have gaps between its marks, so its centre is a mean and needn't be a level. Weight in a distant band can pull a mark far out, and the centre too.", "Densities of states are of both spins, and are converged to about 5%, except beside narrow peaks and in dips. Those at the Fermi level are averaged over about 0.1 eV, so beside a steep edge they take in its tail.", "The rest of the states lies in shells that aren't named, such as most elements' outer s, or in no orbital, as between the atoms. Most metals' empty p shells aren't projected on, so their neighbours' counts and shares take in part of that weight.", "The d shell of Sc is wide enough to take in part of the neighbours' states, so its weight in the filled states and at the Fermi level can be too high.", "These states are calculated without spin–orbit coupling, which would split Se 4p."], "caution": "The crystal's structure or ground state is in some doubt; see the notes after the results.", "structure": {"cell": {"a": 3.718, "c": 6.914}, "sites": [["Sc", "2c", "1/3", "2/3", 0.25], ["Se", "2a", 0, 0, 0]], "relaxed_in": "r²SCAN", "starting_structure": "a calculated one from the Alexandria database"}, "values": {"filled_shells": {"Sc 3d": {"electrons_per_atom": 1.9, "centre_eV": -3.06, "lower_mark_eV": null, "upper_mark_eV": -0.4}, "Se 4p": {"electrons_per_atom": 4.7, "centre_eV": -4.87, "lower_mark_eV": -6.4, "upper_mark_eV": -3.4}}, "states_at_the_fermi_level_per_eV_per_atom": 0.27, "mean_states_per_eV_per_atom_in_ranges_from_the_fermi_level": {"−1.5 to 0 eV": 0.33, "−0.3 to 0 eV": 0.21, "0 to 0.3 eV": 0.37, "0 to 1.5 eV": 1.07}, "shares_at_the_fermi_level_percent": {"Sc 3d": 86, "Se 4p": 5, "the rest": 9}, "states_at_the_fermi_level_per_eV_per_atom_of_its_element": {"Sc 3d": 0.46, "Se 4p": 0.028}}, "ground_state": {"method": "r²SCAN", "program": "our DFT code", "energy_above_hull_meV_per_atom": 103, "magnetic_order": "antiferromagnetic"}, "notes_on_the_results": {"notes": ["Part of Sc 3d lies far down, among the s bands, which pull its lower mark down to −8.7 eV, so that isn't given as a value.", "Within 1.5 eV of the Fermi level the density of states, per eV and atom and averaged over about 0.1 eV, is highest (2.25) at +1.25 eV. Within 1.5 eV of the Fermi level it is lowest (0.070) at the lower end of that range.", "The remaining notes are on the crystal's structure and ground state.", "The crystal lies 103 meV per atom above another structure of this formula, one built by analogy with a form of ScTe, in space group P6_3/mmc too but with its atoms arranged differently.", "Another structure of this formula, a measured one (COD 1537916) in space group Fm-3m, lies 70 meV per atom below the crystal.", "Only some starts reach its moments, and DFT often gives such a metal moments that the real one lacks, so this one's may not be real."]}, "run_times": {"this_property": ["Our DFT code, r²SCAN single point with density of states (4 atoms, 605 k-points, 4,000-point k-mesh for the density of states, spin-polarised): 36 s on 4 vCPUs (AMD EPYC)."]}}